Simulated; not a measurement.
{"formula": "CuZn2WO6", "space_group": "P1", "property": "altermagnetism and spin splitting", "method": {"name": "r²SCAN+U (U = 3 eV on Cu and 3 eV on W)", "program": "dft", "known_error": "Its classing of a given order agreed with a second analysis for all 137 antiferromagnets in our tests, so it is as sure as the calculated order and structure."}, "notes": ["In the calculated order, spins are opposed in all of the Cu–Cu pairs at 4.94 Å and in none at 5.32 Å. The real crystal's pattern can be another.", "The values leave out spin–orbit coupling.", "The remaining notes are on the crystal's structure and ground state.", "In our tests on ten oxides and oxychlorides of divalent Cu, the gap in r²SCAN with a U missed measured ones by 0.4 eV on average, and was from 1.0 too narrow to 0.4 too wide.", "r²SCAN+U can choose the wrong magnetic order, or give one to a crystal that really has none."], "values": {"is_altermagnet": false, "largest_spin_moment_within_a_sphere_μB": 0.7}, "structure": {"cell": {"a": 4.943, "b": 5.342, "c": 5.318, "alpha": 63.91, "beta": 63.51, "gamma": 89.91}, "sites": [["Cu", "1a", 0, 0, 0], ["Zn", "1a", 0.2033, 0.6926, 0.5346], ["Zn", "1a", 0.75, 0.1418, 0.554], ["W", "1a", 0.4928, 0.497, 0.0029], ["O", "1a", 0.145, 0.2449, 0.1272], ["O", "1a", 0.2508, 0.7477, 0.1341], ["O", "1a", 0.4878, 0.3345, 0.3901], ["O", "1a", 0.5595, 0.7538, 0.5774], ["O", "1a", 0.7942, 0.3035, 0.825], ["O", "1a", 0.8842, 0.8109, 0.8151]], "relaxed_in": "r²SCAN+U (U = 3 eV on Cu and 3 eV on W)", "starting_structure": "a calculated one from the Materials Project"}, "ground_state": {"method": "r²SCAN+U", "program": "dft", "energy_above_hull_meV_per_atom": 78, "magnetic_order": "antiferromagnetic"}, "notes_on_the_results": {"notes": ["It isn't an altermagnet, since a translation takes one spin's atoms to the other's, which makes the two spins' bands the same at every k-point. None of the orders that were searched is one."]}}